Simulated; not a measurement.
{"formula": "V3AuC", "space_group": "Pm-3m", "property": "magnetic ordering temperature, exchange couplings and magnons", "method": {"name": "r²SCAN linear response, with a classical Monte Carlo", "program": "The DFT code and UppASD 6.0.2"}, "notes": ["The spins are turned slightly, with all the electrons free to relax, and the energy is mapped on E = −Σ J e·e over pairs of unit vectors, so a positive J favours parallel spins.", "The model leaves out anisotropy, which can hold a collinear order against a small gain.", "The Curie–Weiss temperature is much rougher than an ordering temperature, and can have the wrong sign where couplings compete.", "A coupling's neighbours are the number of such pairs that an atom of its first site has, on average.", "The values leave out spin–orbit coupling.", "The remaining notes are on the crystal's structure and ground state.", "r²SCAN can give a metal moments that are too large, or that the real one lacks, and can choose the wrong order."], "caution": "Some of these results are doubtful; see the notes after them.", "values": {"neel_temperature_K": null, "mean_field_temperature_K": null, "curie_weiss_temperature_K": -203, "model_keeps_the_order": false, "magnon_bandwidth_meV": null, "mean_spins_with_what_they_induce_μB": {"V": 1.11}, "chief_couplings": [{"pair": "V–V", "distance_Å": 2.84, "neighbours": 2.67, "spins": "opposed", "J_meV": -6.0}, {"pair": "V–V", "distance_Å": 2.84, "neighbours": 5.33, "spins": "half opposed", "J_meV": -1.9}, {"pair": "V–V", "distance_Å": 4.01, "neighbours": 6, "spins": "33% opposed", "J_meV": {"from": -15.1, "to": 10.8}}, {"pair": "V–V", "distance_Å": 4.91, "neighbours": 8, "spins": "parallel", "J_meV": -1.0}, {"pair": "V–V", "distance_Å": 4.91, "neighbours": 8, "spins": "67% opposed", "J_meV": -0.2}, {"pair": "V–V", "distance_Å": 5.68, "neighbours": 12, "spins": "67% opposed", "J_meV": {"from": -3.2, "to": -0.3}}, {"pair": "V–V", "distance_Å": 6.35, "neighbours": 16, "spins": "67% opposed", "J_meV": {"from": -1.1, "to": -0.1}}, {"pair": "V–V", "distance_Å": 8.03, "neighbours": 1.33, "spins": "parallel", "J_meV": 1.2}, {"pair": "V–V", "distance_Å": 8.03, "neighbours": 2.67, "spins": "parallel", "J_meV": 0.8}, {"pair": "V–V", "distance_Å": 8.03, "neighbours": 2, "spins": "parallel", "J_meV": -0.1}, {"pair": "V–V", "distance_Å": 8.51, "neighbours": 24, "spins": "67% opposed", "J_meV": {"from": -0.13, "to": 0.37}}]}, "structure": {"cell": {"a": 4.013}, "sites": [["V", "3c", 0, 0.5, 0.5], ["Au", "1a", 0, 0, 0], ["C", "1b", 0.5, 0.5, 0.5]], "relaxed_in": "r²SCAN", "starting_structure": "a calculated one from the Alexandria database"}, "ground_state": {"method": "r²SCAN", "program": "dft", "energy_above_hull_meV_per_atom": 23, "magnetic_order": "antiferromagnetic"}, "notes_on_the_results": {"notes": ["In this calculation it is a metal.", "All of one atom's couplings add up to: V +40.4 meV. In such a sum each counts as positive where it favours this order. The model fades them out between 12 and 24 Å, and each sum is of the faded ones, though the chief couplings are given whole. Pairs that the crystal's symmetry relates have different couplings in this order, which no Heisenberg model on a rigid lattice would give. One cause may be that the order strains the cell, so that the pairs' lengths differ from those listed by up to 0.03 Å. The couplings are therefore averaged, and then add up to: V +23.0 meV. In the model, parallel spins lie 38 meV per spin above this order, with the structure held.", "Cooled in UppASD, the model ends in a spiral or canted state, 31 meV per spin below this order. That gain is 73.2% of the cooled state's energy. In that state the V–V pairs at 4.01 Å that are opposed in this order have a mean cosine of +0.33, and the V–V pairs at 4.01 Å that are parallel in this order have a mean cosine of +0.33. That is for the averaged couplings. With those that were calculated, a small turn lowers this order's energy markedly, so a canted state or another order may lie lower.", "In a classical Monte Carlo (UppASD) the cooled state orders at 255 K, against 332 K in mean field. Since that state isn't the collinear order that was calculated, neither of its temperatures is given as a value. Couplings from small turns may not hold so far from the calculated order, so they suggest only that turning some spins would lower it. Pairs with the small moments of V carry 80% of the couplings. Such moments change their size as they turn, which the model leaves out, so the temperatures are rough.", "The response is on a k-mesh of 864 points, with a smearing of 0.1 eV.", "A metal's distant couplings converge slowly. In our test on 142 metals of up to 16 atoms, by the force theorem, a k-mesh 1.5 times as fine, with the couplings faded out by 36 Å, changed the mean-field temperature by a median 1%. It changed those stiffnesses and magnon speeds that we would give as values by a median 3%, and one in ten by over 14%, and it reversed the order's stability against small turns in 9 of the metals.", "The remaining notes are on the crystal's structure and ground state.", "In its magnetic order, a distortion shifts atoms by up to 0.01 Å, which is averaged out in the structure that is given."]}, "run_times": {"this_property": ["r²SCAN single point (10 atoms, 128 k-points, spin-polarised, light settings): 14 s on 4 vCPUs (AMD EPYC).", "r²SCAN single point with exchange couplings (10 atoms, 864 k-points, spin-polarised): 15 min on 16 vCPUs (Intel Xeon).", "UppASD, classical Heisenberg Monte Carlo temperature scan with the model's ground state (6 spins and 8,010 couplings per cell, supercells of some thousands of spins): 11 min on 4 vCPUs (AMD EPYC).", "Together these used 4.7 vCPU-hours."]}}